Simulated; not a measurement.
{"title": "Ligand's removal by adsorbed hydrogen, on bare Cu(111): first C₂H₆ dissociates at a bond to H; and in this step the two parts join again and leave", "sort": "ligand's removal by adsorbed hydrogen", "process": "Steps of this sort occur in the reducing step of a metal's deposition. These molecules and this surface are one of many combinations that were calculated for comparison, and need not be a working process.", "equation": "Et* + H* → C₂H₆", "notation": "A star marks what is bound to the surface.", "surface": "bare Cu(111), carrying the product of C₂H₆ → Et* + H*", "molecules": ["C₂H₆, ethane"], "series": [{"series": "on several surfaces: first C₂H₆ dissociates at a bond to H; and in this step the two parts join again and leave", "what_changes": "the surface", "here": "bare Cu(111)"}, {"series": "on bare Cu(111): first HL dissociates at a bond to H; and in this step the two parts join again and leave", "what_changes": "the ligand L", "here": "Et"}], "method": {"slab": "The slab was cut from the bulk crystal, with 4 atomic layers. The lowest 2 are held at the bulk's places. The cell has r²SCAN+rVV10's own lattice constants. For this record DFT relaxed all but the 32 held atoms of the slab's 72 (Cu₆₄C₂H₆), in a periodic cell of 10.07 by 10.07 Å at 120° (0.88 nm²) that is 22.5 Å high.", "dft": "Plane-wave PAW DFT in our DFT code, with a cutoff of 510 eV (around which the plane waves fade out), a 4×4 mesh of k-points shifted from Γ by 0.5 and 0.5 of a step, Gaussian smearing of 0.2 eV and a dipole correction. Each gas is one molecule in a box, at the same cutoff. Structures were converged on r²SCAN+rVV10's own forces, to 0.03 eV/Å unless a doubt says otherwise, by our optimiser, in which a learned potential only chooses the next point. Each energy is then a single point with a search for lower electronic states, magnetic ones included. The values in rev-vdW-DF2 and RPBE are such single points on r²SCAN+rVV10's structures, and not those methods' own minima or saddles. RPBE has no dispersion term, so can put a state that dispersion binds, as it does a large adsorbed molecule, far too high.", "search": "Paths were searched with the potential PET-MAD (PET-MAD-S 1.6, learned from r²SCAN without spin), with D3(BJ) added. From 1 choice of reacting atoms it relaxed 192 poses with the bonds half made, tried to climb from 4 of them to saddles, and drove the bonds from 20 other starts, and found 17 paths, repeats included. A second learned potential made 117 further searches for saddles. 2 of the lowest paths were then tried in DFT. The record gives one that runs downhill from the gas if there is one, and otherwise the lowest, preferring those without side reactions. Each saddle has a negative curvature in DFT, and was followed down on both sides. A lower path, or another reaction altogether, may exist.", "zero_point_terms": "They are harmonic, from the vibrations of 14 atoms at and around the reacting bonds, with all the others held. Each is for r²SCAN+rVV10's own states, and needn't suit a method whose value is between others.", "warnings": "The optimiser's points go through the program's interface for dynamics, which can warn of a trajectory's energy whenever the search jumps to an unrelated structure. A real change of electronic state at a given structure shows against its single point, and is then listed as a doubt."}, "known_errors": ["Too few measurements were found to check this sort of step. Against the barrier to H₂'s desorption from Cu(111), derived from experiments, r²SCAN+rVV10 was 0.10 eV too high (11% of its size). On the same structures the error was 0.01 eV (1%) in rev-vdW-DF2, 0.01 eV (1%) in RPBE.", "In 97 random steps of this kind, searched with one potential, a second search with twice the tries found a path more than 0.1 eV lower, or one with no barrier, in 16, where barriers averaged 0.9 eV. Three slower ones hadn't ended, and neither search can find a mechanism that wasn't among its routes.", "On our structures, mostly of non-metals, VASP's single points repeated 133 of r²SCAN+rVV10's barriers to 0.008 eV on average (1% of their mean size), and 159 reaction energies to 0.012 eV (1%). A finer k-mesh moved such values by under 0.01 eV on average (under 1%), and by 0.17 eV at most.", "Energies are electronic ones, extrapolated to no smearing, with no zero-point, thermal or entropy terms and no spin–orbit coupling. They hold for this slab and coverage, and the slab's size wasn't varied for this case."], "reacting_bonds": {"site_and_mechanism": "from neighbouring sites", "bonds_to_form": ["H67–C65"], "bonds_free_to_break_or_stay": ["H67–Cu55", "H67–Cu59", "H67–Cu60", "C65–Cu53", "C65–Cu54", "C65–Cu58"]}, "outcome": "One saddle was found on the path.", "values": [{"quantity": "barrier", "definition": "The energy of the saddle less that of the surface before the step.", "eV": {"r²SCAN+rVV10": 0.72, "rev-vdW-DF2": 0.53, "RPBE": 0.43}, "agreement": "The slab's 2 methods with dispersion span 0.19 eV, or 26% of r²SCAN+rVV10's value.", "zero_point_term_to_add_eV": {"r²SCAN+rVV10": -0.01}}, {"quantity": "reverse barrier", "definition": "The energy of the saddle less that of the path's end.", "eV": {"r²SCAN+rVV10": 1.39, "rev-vdW-DF2": 1.47, "RPBE": 1.79}, "agreement": "The slab's 2 methods with dispersion span 0.08 eV, or 6% of r²SCAN+rVV10's value.", "zero_point_term_to_add_eV": {"r²SCAN+rVV10": -0.16}}, {"quantity": "reaction energy", "definition": "The energy of the products apart less that of the surface before the step. It's negative where the step releases energy. The surface after was relaxed from this path's end, and may not be in its lowest form.", "eV": {"r²SCAN+rVV10": -0.39, "rev-vdW-DF2": -0.75, "RPBE": -1.57}, "agreement": "The slab's 2 methods with dispersion agree on the sign, and span 0.36 eV, or 92% of r²SCAN+rVV10's value. RPBE, without dispersion, has the same sign as r²SCAN+rVV10.", "zero_point_term_to_add_eV": {"r²SCAN+rVV10": 0.15}}, {"quantity": "reaction energy before anything leaves", "definition": "The energy of the path's end less that of the surface before the step.", "eV": {"r²SCAN+rVV10": -0.67, "rev-vdW-DF2": -0.94, "RPBE": -1.36}, "agreement": "The slab's 2 methods with dispersion agree on the sign, and span 0.27 eV, or 40% of r²SCAN+rVV10's value. RPBE, without dispersion, has the same sign as r²SCAN+rVV10.", "zero_point_term_to_add_eV": {"r²SCAN+rVV10": 0.15}}, {"quantity": "desorption energy of what leaves", "definition": "The energy of the products apart less that of the path's end. It includes the surface's relaxation afterwards, and no barrier to it was searched for.", "eV": {"r²SCAN+rVV10": 0.27, "rev-vdW-DF2": 0.19, "RPBE": -0.2}, "agreement": "The slab's 2 methods with dispersion agree on the sign, and span 0.08 eV, or 30% of r²SCAN+rVV10's value. RPBE, without dispersion, has the opposite sign to r²SCAN+rVV10.", "zero_point_term_to_add_eV": {"r²SCAN+rVV10": 0.0}}], "rate_constants": {"about": "log₁₀ of rates in s⁻¹ over one saddle at one site, by harmonic transition-state theory. Each takes its method's energies, and r²SCAN+rVV10's quantum vibrations of the atoms that the zero-point terms cover, with those under 50 cm⁻¹ raised to that. The spread is that of the methods with dispersion. It isn't the whole error, since tunnelling, other paths, anharmonic motion and the other atoms' entropy are left out. None is given where a barrier is too low for the theory, or from a molecule that the method binds by under 3kT. They haven't been checked against measurements, and aren't rates of growth or etching.", "tables": [{"of": "From the surface before the step over the saddle.", "rates": [{"celsius": 100, "log10_per_second": {"r²SCAN+rVV10": 3.2, "rev-vdW-DF2": 5.8, "RPBE": 7.1}, "spread_in_decades": 2.6}, {"celsius": 200, "log10_per_second": {"r²SCAN+rVV10": 5.3, "rev-vdW-DF2": 7.3, "RPBE": 8.4}, "spread_in_decades": 2.0}, {"celsius": 300, "log10_per_second": {"r²SCAN+rVV10": 6.7, "rev-vdW-DF2": 8.3, "RPBE": 9.2}, "spread_in_decades": 1.6}, {"celsius": 400, "log10_per_second": {"r²SCAN+rVV10": 7.6, "rev-vdW-DF2": 9.1, "RPBE": 9.8}, "spread_in_decades": 1.5}]}, {"of": "Backwards from the path's end over the saddle. The molecule can desorb instead, so this doesn't rank gases by how readily they react.", "rates": [{"celsius": 100, "log10_per_second": {"r²SCAN+rVV10": -5.2, "rev-vdW-DF2": -6.3, "RPBE": null}, "spread_in_decades": 1.1}, {"celsius": 200, "log10_per_second": {"r²SCAN+rVV10": -1.7, "rev-vdW-DF2": -2.6, "RPBE": null}, "spread_in_decades": 0.9}, {"celsius": 300, "log10_per_second": {"r²SCAN+rVV10": 0.6, "rev-vdW-DF2": -0.1, "RPBE": null}, "spread_in_decades": 0.7}, {"celsius": 400, "log10_per_second": {"r²SCAN+rVV10": 2.2, "rev-vdW-DF2": 1.6, "RPBE": null}, "spread_in_decades": 0.6}]}]}, "notes": ["A separate search over sites and conformers found no product of this equation alone that lies more than 0.05 eV below this path's."], "states": {"about": "All of these are r²SCAN+rVV10's, unless a key names another method. An atom's number is its place in the cell, and a bonded neighbour is any atom within about 1.3 times the sum of the covalent radii, which at a saddle can be a mere contact. Energies count from the surface before the step, with any arriving gas far away. An imaginary wavenumber is from DFT's curvature along a direction that the optimiser's model gave, so its size is a lower limit. Where a molecule has no bound empty level, its LUMO is a state of its box. A d band's centre is taken from 10 eV below the Fermi level to 5 eV above. The dipole is the whole cell's, and is positive where its positive end is on top.", "in_order": [{"state": "the surface before the step", "is": "a minimum", "energy_eV": 0.0, "lengths_Å": {"H67–C65": 3.88, "H67–Cu55": 1.73, "H67–Cu59": 1.72, "H67–Cu60": 1.74, "C65–Cu53": 2.29, "C65–Cu54": 2.24, "C65–Cu58": 2.21}, "bonded_neighbours_Å": {"Cu53": "C65 2.29, 9 Cu at 2.48 to 2.56", "Cu54": "C65 2.24, 9 Cu at 2.47 to 2.56", "Cu55": "H67 1.73, 9 Cu at 2.50 to 2.56", "Cu58": "C65 2.21, 9 Cu at 2.47 to 2.56", "Cu59": "H67 1.72, 9 Cu at 2.47 to 2.56", "Cu60": "H67 1.74, 9 Cu at 2.47 to 2.57", "C65": "H69 1.11, H68 1.11, C66 1.54, Cu58 2.21, Cu54 2.24, Cu53 2.29", "H67": "Cu59 1.72, Cu55 1.73, Cu60 1.74"}, "bader_charges_e": {"Cu53": 0.12, "Cu54": 0.13, "Cu55": 0.07, "Cu58": 0.14, "Cu59": 0.08, "Cu60": 0.08, "C65": -0.34, "H67": -0.3}, "work_function_eV": 4.39, "d_band_centres_from_the_fermi_level_eV": {"Cu53": -2.82, "Cu54": -2.81, "Cu55": -2.85, "Cu58": -2.82, "Cu59": -2.89, "Cu60": -2.85}, "dipole_e_Å": 0.27}, {"state": "the path's start", "is": "a minimum", "energy_eV": 0.01, "lengths_Å": {"H67–C65": 3.37, "H67–Cu55": 1.72, "H67–Cu59": 1.72, "H67–Cu60": 3.05, "C65–Cu53": 2.15, "C65–Cu54": 2.51, "C65–Cu58": 3.61}, "other_bonds_since_the_reactants": "Cu49–C65 and Cu54–H67 formed"}, {"state": "the saddle", "is": "a saddle", "energy_eV": 0.72, "lengths_Å": {"H67–C65": 1.77, "H67–Cu55": 1.82, "H67–Cu59": 1.83, "H67–Cu60": 3.19, "C65–Cu53": 3.57, "C65–Cu54": 2.15, "C65–Cu58": 3.52}, "angles_deg": {"Cu55–H67–C65": 134, "Cu59–H67–C65": 139, "Cu60–H67–C65": 152, "Cu53–C65–H67": 87, "Cu54–C65–H67": 47, "Cu58–C65–H67": 61}, "imaginary_wavenumber_per_cm": 807, "bonded_neighbours_Å": {"Cu53": "9 Cu at 2.48 to 2.54", "Cu54": "H67 1.61, C65 2.15, 9 Cu at 2.52 to 2.64", "Cu55": "H67 1.82, 9 Cu at 2.50 to 2.57", "Cu58": "9 Cu at 2.48 to 2.57", "Cu59": "H67 1.83, 9 Cu at 2.49 to 2.57", "Cu60": "9 Cu at 2.50 to 2.52", "C65": "H68 1.09, H69 1.09, C66 1.51, Cu54 2.15", "H67": "Cu54 1.61, Cu55 1.82, Cu59 1.83"}, "bader_charges_e": {"Cu53": -0.03, "Cu54": 0.18, "Cu55": 0.04, "Cu58": -0.01, "Cu59": 0.04, "Cu60": -0.03, "C65": -0.16, "H67": -0.14}, "work_function_eV": 4.37, "dipole_e_Å": 0.27}, {"state": "the path's end", "is": "a minimum", "energy_eV": -0.67, "lengths_Å": {"H67–C65": 1.1, "H67–Cu55": 3.31, "H67–Cu59": 3.21, "H67–Cu60": 4.58, "C65–Cu53": 4.09, "C65–Cu54": 3.41, "C65–Cu58": 3.85}, "bonded_neighbours_Å": {"Cu53": "9 Cu at 2.50 to 2.52", "Cu54": "9 Cu at 2.50 to 2.53", "Cu55": "9 Cu at 2.50 to 2.52", "Cu58": "9 Cu at 2.50 to 2.53", "Cu59": "9 Cu at 2.49 to 2.53", "Cu60": "9 Cu at 2.50 to 2.52", "C65": "H68 1.09, H69 1.09, H67 1.10, C66 1.52", "H67": "C65 1.10"}, "bader_charges_e": {"Cu53": -0.03, "Cu54": 0.0, "Cu55": -0.03, "Cu58": 0.0, "Cu59": -0.02, "Cu60": -0.03, "C65": 0.04, "H67": -0.03}, "work_function_eV": 4.66, "dipole_e_Å": 0.14}, {"state": "the surface after the step", "is": "a minimum", "bonded_neighbours_Å": {"Cu53": "9 Cu at 2.50 to 2.52", "Cu54": "9 Cu at 2.50 to 2.52", "Cu55": "9 Cu at 2.50 to 2.52", "Cu58": "9 Cu at 2.50 to 2.52", "Cu59": "9 Cu at 2.50 to 2.52", "Cu60": "9 Cu at 2.50 to 2.52"}, "bader_charges_e": {"Cu53": -0.03, "Cu54": -0.03, "Cu55": -0.03, "Cu58": -0.03, "Cu59": -0.03, "Cu60": -0.03}, "work_function_eV": 4.93, "dipole_e_Å": 0.0}, {"state": "the leaving gas", "is": "a molecule of C₂H₆", "lengths_Å": {"H67–C65": 1.09}, "bonded_neighbours_Å": {"C65": "H69 1.09, H67 1.09, H68 1.09, C66 1.52", "H67": "C65 1.09"}, "bader_charges_e": {"C65": 0.06, "H67": -0.02}, "homo_lumo_gap_eV": {"r²SCAN+rVV10": 8.37}}]}, "structures": {"about": "Positions in Å of the reacting groups and the atoms that hold them, with the vacuum along +z. The slab is periodic in its plane, so two bonded atoms may be printed a cell apart. The minima and saddles are r²SCAN+rVV10's.", "the path's start": "Cu49 5.05 -2.90 12.21; Cu53 7.49 -2.87 12.23; Cu54 6.30 -0.70 12.21; Cu55 5.02 1.47 12.18; Cu58 8.84 -0.71 12.11; Cu59 7.55 1.47 12.18; Cu60 6.28 3.66 12.12; C65 6.32 -2.47 13.99; C66 7.22 -3.32 14.90; H67 6.28 0.79 13.12; H68 6.37 -1.42 14.31; H69 5.26 -2.75 14.20; H70 6.98 -3.12 15.95; H71 8.28 -3.11 14.75; H72 7.07 -4.39 14.72", "the saddle": "Cu49 5.02 -2.92 12.12; Cu53 7.55 -2.92 12.12; Cu54 6.28 -0.74 12.32; Cu55 5.03 1.48 12.15; Cu58 8.84 -0.74 12.11; Cu59 7.54 1.49 12.14; Cu60 6.28 3.65 12.13; C65 6.22 -0.57 14.46; C66 7.53 -0.25 15.13; H67 6.29 0.63 13.16; H68 5.38 0.01 14.83; H69 5.97 -1.63 14.51; H70 7.47 -0.46 16.21; H71 7.81 0.80 15.01; H72 8.36 -0.85 14.73", "the path's end": "Cu49 5.02 -2.90 12.14; Cu53 7.54 -2.91 12.14; Cu54 6.28 -0.72 12.14; Cu55 5.02 1.46 12.13; Cu58 8.81 -0.72 12.14; Cu59 7.54 1.46 12.13; Cu60 6.28 3.64 12.14; C65 6.92 -0.65 15.49; C66 8.41 -0.37 15.47; H67 6.42 -0.20 14.63; H68 6.45 -0.24 16.39; H69 6.71 -1.72 15.47; H70 8.92 -0.79 16.34; H71 8.63 0.70 15.43; H72 8.89 -0.83 14.58"}, "run_times": ["search for the lowest product with the learned potential PET-MAD and D3(BJ), 2 runs (72 atoms): 79 to 286 s each on 16 vCPUs (AMD EPYC).", "first guesses at the step's saddles with the learned potential PET-MAD and D3(BJ), 2 runs (72 atoms): 309 to 608 s each on 16 vCPUs (AMD EPYC).", "relaxations with a learned potential, and not DFT, 2 runs (64 to 72 atoms): 3 to 22 s each on one shared H100.", "checks of the proposed structures with the learned potential PET-MAD and D3(BJ), 3 runs (72 atoms): 20 to 49 s each on 8 vCPUs (AMD EPYC, Intel Xeon).", "r²SCAN+rVV10 relaxation in our DFT code, with the learned potential PET-MAD choosing the steps, 9 runs (64 to 72 atoms): 60 to 210 s each on 16 vCPUs (AMD EPYC, Intel Xeon).", "r²SCAN+rVV10 single point in our DFT code, with a search for lower electronic states, 12 runs (64 to 72 atoms): 388 to 2,515 s each on 16 vCPUs (AMD EPYC, Intel Xeon, Intel Xeon 6975P-C).", "r²SCAN+rVV10 relaxation of a molecule in our DFT code, with the learned potential PET-MAD choosing the steps, 2 runs (8 atoms): 16 to 67 s each on 8 vCPUs (AMD EPYC, Intel Xeon).", "r²SCAN+rVV10 single point of a molecule in our DFT code, with a search for lower electronic states, 2 runs (8 atoms): 13 to 25 s each on 8 vCPUs (AMD EPYC, AMD EPYC 9755).", "search for the step's paths with the learned potential PET-MAD and D3(BJ) (72 atoms): 3,493 s on 16 vCPUs (AMD EPYC).", "searches for saddles and their ends with a learned potential, and not DFT, 3 runs (72 atoms): 10 to 115 s each on one shared H100.", "turning groups about their bonds, with no energies: 3 s on 4 vCPUs (AMD EPYC).", "r²SCAN+rVV10 search for saddles and their ends in our DFT code, with the learned potential PET-MAD choosing the steps (72 atoms): 1,931 s on 16 vCPUs (AMD EPYC).", "rev-vdW-DF2 single point of a molecule in our DFT code, with a search for lower electronic states (8 atoms): 18 s on 8 vCPUs (AMD EPYC).", "RPBE single point of a molecule in our DFT code, with a search for lower electronic states (8 atoms): 12 s on 8 vCPUs (AMD EPYC).", "rev-vdW-DF2 single point in our DFT code, with a search for lower electronic states (72 atoms): 255 s on 16 vCPUs (AMD EPYC).", "RPBE single point in our DFT code, with a search for lower electronic states (72 atoms): 559 s on 16 vCPUs (Intel Xeon).", "rev-vdW-DF2 single points on 3 structures in our DFT code, with a search for lower electronic states (72 atoms): 1,109 s on 16 vCPUs (Intel Xeon).", "RPBE single points on 3 structures in our DFT code, with a search for lower electronic states (72 atoms): 1,420 s on 16 vCPUs (Intel Xeon).", "r²SCAN+rVV10 force constants by finite differences in our DFT code, 4 runs (64 to 72 atoms): 803 to 4,270 s each on 16 vCPUs (AMD EPYC, AMD EPYC 9755).", "r²SCAN+rVV10 force constants by finite differences in our DFT code (8 atoms): 267 s on 8 vCPUs (Intel Xeon)."]}